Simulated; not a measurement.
{"formula": "Cs3HgCl5", "space_group": "Pnma", "property": "effective masses", "method": {"name": "r²SCAN+rVV10 without spin–orbit coupling or phonons, as the bare bands' conductivity masses, averaged over each edge's carriers at 300 K", "program": "The DFT code and BoltzTraP2 26.3.1", "known_error": "We have no test on bands as narrow as its holes', whose masses depend strongly on the functional, and whose real carriers often hop as small polarons, while in our tests the electrons' masses of 12 semiconductors were 8% off HSE06's."}, "notes": ["A carrier's mass is the harmonic mean over directions.", "The distance to the next band is the least at one k-point, among the states within 0.1 eV of the edge.", "A density-of-states mass gives the effective density of states at 300 K, and can lie under the conductivity mass where a band isn't parabolic.", "The remaining notes are on the crystal's structure and ground state.", "The gap of a halide in r²SCAN+rVV10 is typically 25 to 35% too narrow, by our tests."], "values": {"electron_mass_mₑ": 0.83, "electron_masses_by_direction_mₑ": {"along b": 0.64, "along a": 0.86, "along c": 1.1}, "electron_density_of_states_mass_mₑ": 0.8, "effective_density_of_conduction_states_at_300_K_per_cm3": 1.8e+19, "conduction_bottom_at": "Γ", "distance_to_the_next_conduction_band_eV": 0.14, "hole_mass_mₑ": 14, "hole_masses_by_direction_mₑ": {"along c": 8.6, "along a": 15, "along b": 44}, "hole_density_of_states_mass_mₑ": 8.3, "effective_density_of_valence_states_at_300_K_per_cm3": 6e+20, "valence_top_at": "Γ", "distance_to_the_next_valence_band_eV": 0.0}, "structure": {"cell": {"a": 8.689, "b": 10.808, "c": 13.346}, "sites": [["Cs", "4c", 0.0844, 0.25, 0.0504], ["Cs", "8d", 0.0849, 0.0203, 0.3343], ["Hg", "4c", 0.2126, 0.25, 0.6174], ["Cl", "4c", 0.1122, 0.25, 0.7932], ["Cl", "4c", 0.3296, 0.25, 0.2609], ["Cl", "4c", 0.4644, 0.25, 0.9896], ["Cl", "8d", 0.1875, 0.5452, 0.0697]], "relaxed_in": "r²SCAN+rVV10", "starting_structure": "a calculated one from the Materials Project"}, "ground_state": {"method": "r²SCAN+rVV10", "program": "dft", "energy_above_hull_meV_per_atom": 8, "magnetic_order": "none"}, "run_times": {"this_property": ["r²SCAN+rVV10 single point with band energies, 6 runs (36 atoms, 12 k-points): from 21 s (bands at 16 k-points) to 2.9 min (bands at 320 k-points) on 16 vCPUs (AMD EPYC), summing to 8.8 min.", "BoltzTraP2, band interpolation and Boltzmann transport (36 atoms, 20 bands, 216 irreducible k-points): 8 s on 4 vCPUs (AMD EPYC).", "Together these used 2.4 vCPU-hours."]}}